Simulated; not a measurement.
{"fragment": "CH2C(O)CHCO", "formula": "C4H3O2", "face": "Co(0001)", "about": "Part of a network of reactions for the thermal atomic layer deposition of Co on itself. The slab was cut from the crystal at rev-vdW-DF2's lattice (a = 2.478, c = 4.003 Å), and is 6.0 Å thick, with its lowest 50% of atoms held. It's a magnet in rev-vdW-DF2, with up to 1.7 μB on an atom, and the learned potentials that proposed its structures take no spin. In rev-vdW-DF2's tests of this slab with Cl, CO and an adatom, a finer k-mesh than the energies' moved an energy of adsorption by up to 0.02 eV (1.2%), a wider cell (where the site was the same) by 0.01 eV (0.7%), and more held layers by 0.02 eV (0.9%), where the percentages are of those energies' mean size. r²SCAN+rVV10 makes the clean slab a stronger magnet than rev-vdW-DF2 does (1.80 μB an atom against 1.67), and can stand apart on it: counted from CH₄ and H₂, it puts a C atom 0.67 eV higher, against at most 0.13 on the pure metals without spin.", "method": "Plane-wave PAW DFT. rev-vdW-DF2 made the structures and vibrations, from starts that learned potentials proposed, and r²SCAN+rVV10, optB88-vdW and RPBE are single points on those structures. optB88-vdW is close kin to rev-vdW-DF2, so their agreement shows little, and RPBE has no dispersion, so it binds large fragments too weakly. A star marks what is adsorbed. Each fragment is alone in its cell on a clean face, where a film that grows is crowded and rough. Energies are electronic, with no zero-point energy unless they say so. The slab is Co64, with its lowest 32 atoms held, in a cell of 0.85 nm² by 22.5 Å, with a dipole correction. Its k-mesh is 2×2 shifted for structures and 3×3 shifted for energies, which are extrapolated from a Gaussian smearing of 0.2 eV. Each energy had a search for lower electronic states. rev-vdW-DF2's also tested for a magnet, and the other methods have spin only where it found one. Free molecules and solids were relaxed in rev-vdW-DF2 too, in cells and meshes of their own, and each method has one cutoff for them and the slab. Atoms count as bonded within 1.22 times the sum of their covalent radii plus 0.1 Å, and hollows of different stacking aren't told apart. Wavenumbers are with the slab held still, so by the reduced mass the stretch of a bond to one of its atoms is too low, by up to about half where that atom is much the lighter.", "search": "The learned potential PET-MAD relaxed 112 starts, which were made by docking it at random sites. It then tried 96 changes to the lowest. Another learned potential relaxed 144 more starts. DFT relaxed 5 of the proposed structures.", "known_errors": ["Against 9 binding energies of H, O and small molecules on Ru, Rh and Ir, derived from measurements, the mean absolute error was 0.33 eV (29% of the mean size) in rev-vdW-DF2, 0.49 (43%) in r²SCAN+rVV10, 0.33 (29%) in optB88-vdW and 0.29 (25%) in RPBE. In rev-vdW-DF2, all of them were too strong. RPBE's error is mostly that of NH₃ and two alkanes, which it binds too weakly or not at all. In rev-vdW-DF2, 7 differences between them of over 0.2 eV (0.61 on average) were 25% off, and 100% had the right sign. So rev-vdW-DF2 missed our pass mark (0.2 eV and 25%, with differences under 50% off and 85% right in sign). Trends between faces are barely tested. No measured case had a halogen, a precursor or a large ligand, or was on Mo or a compound.", "A random 75 early fragments were searched again, about three times as hard and from another seed. In rev-vdW-DF2 that found a state over 0.1 eV lower (3% of a mean formation energy) in 6 of them, by at most 0.8 eV. The larger ones among them had had about 50 to 65 starts on PET-MAD, where later ones have 112."], "first_starts_that_became_something_else_on_PET-MAD": {"CHC(O)CH2CO*": 1, "OCCH2CHCO*": 1}, "formation_energy_eV": {"reaction": "4 CH4(g) + 2 H2O(g) → CH2C(O)CHCO* + 8.5 H2(g)", "rev-vdW-DF2": 4.66, "r²SCAN+rVV10": 5.27, "optB88-vdW": 4.66, "RPBE": 7.01, "range": "2.35 eV, 44% of their mean size (0.61 eV without RPBE)", "signs": "agree"}, "in_rev-vdW-DF2": {"bonded": "C to 1 Co (×3); O to 2 Co; C to 3 Co; O to 1 Co", "bonds_to_the_slab_Å": {"C1–Co(s)": [2.15], "C4–Co(s)": [1.99], "O5–Co(s)": [1.97, 2.03], "C6–Co(s)": [2.19], "C8–Co(s)": [2.0, 2.0, 2.18], "O9–Co(s)": [2.01]}, "own_bonds_Å": {"C1–H2": 1.1, "C1–H3": 1.11, "C1–C4": 1.44, "C4–O5": 1.36, "C4–C6": 1.46, "C6–H7": 1.1, "C6–C8": 1.45, "C8–O9": 1.28}, "bader_charge_e": -1.31, "bader_charges_e": {"C1": -0.23, "H2": 0.05, "H3": 0.05, "C4": 0.45, "O5": -1.03, "C6": -0.11, "H7": 0.07, "C8": 0.47, "O9": -1.03}, "work_function_eV": {"clean": 5.21, "with_it": 4.79}, "d_band_centre_of_the_bonded_atoms_when_clean_eV": -1.39, "moment_of_the_cell_μB": {"clean": 106.89, "with_it": 104.91}, "largest_move_of_a_slab_atom_Å": 0.21, "wavenumbers_cm-1": "113 147 165 220 271 282 291 345 398 421 545 566 611 690 754 852 908 952 991 1144 1214 1303 1390 1406 2893 3036 3038", "poses_and_their_eV_above_it_on_the_structures_mesh": [["C to 1 Co (×3); O to 2 Co; C to 3 Co; O to 1 Co", 0.0], ["C to 1 Co (×3); O to 2 Co (×2); C to 2 Co", 0.13], ["C to 1 Co (×3); O to 2 Co (×2); C to 2 Co", 0.16]], "structure_Å": "C1 0.00 0.00 1.91; H2 0.16 0.96 2.41; H3 -0.97 -0.47 2.17; C4 1.11 -0.91 1.86; O5 0.89 -2.24 1.63; C6 2.52 -0.55 2.00; H7 2.84 0.20 2.73; C8 3.41 -1.60 1.53; O9 4.50 -2.05 2.03; Co(s) 1.02 -0.16 0.03; Co(s) 2.28 -2.55 0.18; Co(s) -0.22 -2.50 0.02; Co(s) 3.47 -0.26 0.05; Co(s) 4.79 -2.46 0.08"}, "run_times": ["a search for a fragment's poses with the learned potential PET-MAD (73 atoms): 1,268 s on 16 vCPUs (Intel Xeon).", "relaxations with a learned potential, and not DFT (73 atoms): 22 s on one shared H100.", "rev-vdW-DF2 relaxation of a slab, 6 runs (64 to 73 atoms): 82 to 580 s each on 16 vCPUs (AMD EPYC, Intel Xeon).", "rev-vdW-DF2 single point on a slab, with a search for lower electronic states, 3 runs (64 to 73 atoms): 138 to 294 s each on 16 vCPUs (Intel Xeon).", "r²SCAN+rVV10 single point on a slab, with a search for lower electronic states, 2 runs (64 to 73 atoms): 241 to 286 s each on 16 vCPUs (AMD EPYC).", "optB88-vdW single point on a slab, with a search for lower electronic states, 2 runs (64 to 73 atoms): 215 to 277 s each on 16 vCPUs (Intel Xeon).", "RPBE single point on a slab, with a search for lower electronic states, 2 runs (64 to 73 atoms): 124 to 267 s each on 16 vCPUs (AMD EPYC, Intel Xeon).", "rev-vdW-DF2 force constants of an adsorbate by finite differences in the DFT code, 2 runs (73 atoms): 563 to 798 s each on 16 vCPUs (AMD EPYC, Intel Xeon)."]}